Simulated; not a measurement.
{"formula": "WMoSe4", "space_group": "Cmm2", "property": "point defect", "of": {"defect": "Ni on W's site"}, "method": {"name": "HSE06 supercell at one k-point, with the atoms held where r²SCAN+rVV10 left them after a search in PBEsol, and corrected for its size", "program": "VASP 6.6.1, with our DFT code for the band gap and the permittivities, and pydefect 0.10.1 for the correction", "known_error": "Twelve levels of V to Ni in five semiconductors, none an oxide or halide, lay 0.2 eV too near the valence band on average and up to 0.75."}, "notes": ["Charges from +4 to −4 were calculated, in a supercell of 48 atoms whose images lie 10.1 Å apart. There, at one mean-value k-point, away from Γ, VASP relaxed 45 defect structures with PBEsol, and then, with r²SCAN+rVV10, the best at each charge that the defect held. A relaxation stops, often at its first step in the second functional, once it is predicted to gain under 4 meV more in the first or 8 meV in the second, and that gain is counted. One that runs out of steps may have up to 50 meV left. The size correction (after Kumagai and Oba) uses a static permittivity of 6.2 to 15.4 by axis.", "Only the nearest neighbours are listed, so longer bonds may be left out."], "caution": "Some of these results are doubtful; see the notes after them.", "values": {"host_band_gap_eV": 1.5, "stable_charges": null, "transition_levels": [{"charges": "+1/-1", "above_valence_band_eV": null, "below_conduction_band_eV": null}, {"charges": "-1/-2", "above_valence_band_eV": 1.23, "below_conduction_band_eV": 0.27}, {"charges": "-2/-3", "above_valence_band_eV": 1.37, "below_conduction_band_eV": 0.13}]}, "structure": {"cell": {"a": 3.311, "b": 13.329, "c": 5.713}, "sites": [["W", "2a", 0, 0, 0], ["Mo", "2b", 0, 0.5, 0.4978], ["Se", "4e", 0, 0.1247, 0.3323], ["Se", "4e", 0, 0.3756, 0.8327]], "relaxed_in": "r²SCAN+rVV10", "starting_structure": "a calculated one from the Open Quantum Materials Database"}, "ground_state": {"method": "r²SCAN+rVV10", "program": "our DFT code", "energy_above_hull_meV_per_atom": 6, "magnetic_order": "none"}, "notes_on_the_results": {"notes": ["VASP then ran HSE06 on seven of the defect's structures and on the perfect cell, with the atoms held. Those are the states that were stable in r²SCAN or might become so, and the hybrid hasn't tested any other charge. The valence-band top is the perfect cell's highest level, moved by r²SCAN's step from its k-point to the true top, and the gap of 1.5 eV is HSE06's by our DFT code. These values leave out spin–orbit coupling, which narrows the ground state's gap by 0.04 eV.", "At a charge of 0 it was run only without spin, between two states that have spin. So a lower state there may have been missed, and the level that skips it isn't settled.", "As the Fermi level rises through the gap, the defect's charge seems to go from +1 to −1, then −2, then −3. (+1/−1) isn't settled, and came out 0.43 eV above the valence-band top and 1.07 eV below the conduction-band bottom. It takes more than one electron at once, but there the charge 0 lies 0.07 eV higher, so near that a negative U isn't shown. (−1/−2) lies 1.23 eV above the valence-band top and 0.27 eV below the conduction-band bottom. (−2/−3) lies 1.37 eV above the valence-band top and 0.13 eV below the conduction-band bottom.", "Counting from the valence-band top, the study from r²SCAN+rVV10's energies, in the same gap, has (+1/0) at 0.41 eV; (0/−1) at 0.44 eV; (−1/−3) at 1.31 eV.", "At a charge of −2, with four unpaired electrons and 35% of the atoms' spin on one Ni, it has 6 Se at 2.43 to 2.55 Å, where W had 6 Se at 2.53 Å. At a charge of −3, with one unpaired electron and 71% of the atoms' spin on three Mo and one Ni, it has 5 Se at 2.30 to 2.63 Å and 1 W at 2.81 Å, where W had 6 Se at 2.53 Å (of which 1 Se is now 3.48 Å away), and lies 0.8 Å off the site. At a charge of −1, with one unpaired electron and 67% of the atoms' spin on three Mo, it has 5 Se at 2.32 to 2.50 Å, where W had 6 Se at 2.53 Å (of which 1 Se is now 3.45 Å away), and lies 0.7 Å off the site. At a charge of +1, with one unpaired electron and 69% of the atoms' spin on two Mo, it has 5 Se at 2.30 to 2.50 Å, where W had 6 Se at 2.53 Å (of which 1 Se is now 3.43 Å away), and lies 0.6 Å off the site.", "Where Ni has a partly filled d or f shell, its levels are less sure, since its structures and spins are r²SCAN's, and a hybrid too can misplace such a shell. That near the conduction-band bottom, and at so high a charge, (−1/−2) and (−2/−3) may not lie in the gap at all, given the error of the correction for the cell's size.", "The charge −2 is stable by only 0.07 eV, which is within this method's error, so it may not be stable at all.", "The remaining notes are on the crystal's structure and ground state.", "Another structure of this formula, one from the Materials Project in space group P-6m2, lies 5 meV per atom below the crystal.", "At its size, the gap in r²SCAN+rVV10 is typically 20 to 40% too narrow, by our tests, and can be under half the real one."]}, "run_times": {"this_property": ["Our DFT code, r²SCAN single point, 2 runs (6 atoms): 8 s (80 k-points) and 12 s (360 k-points) on 4 vCPUs (AMD EPYC).", "Our DFT code, r²SCAN single point with band energies, 4 runs (6 atoms): from 9 s (80 k-points, bands at 10 k-points) to 15 s (80 k-points, bands at 100 k-points) on 4 vCPUs (AMD EPYC), summing to 47 s.", "Our DFT code, HSE06 single point with band energies (6 atoms, 144 k-points, bands at 4 k-points): 81 s on 16 vCPUs (AMD EPYC).", "Our DFT code, r²SCAN DFPT Γ-point phonons, permittivity and Born charges with their ground state (6 atoms, 144 k-points, further k-points of its own for the field's response): 37 s on 16 vCPUs (AMD EPYC).", "pydefect, finite-size charge corrections, 63 runs: 2 to 3 s each on 4 vCPUs, summing to 2.4 min.", "Its runs, timed or not, include those on the perfect crystal, and the semilocal search for the defect's structures."]}}